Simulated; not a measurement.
{"formula": "Ca2Ta2O7", "space_group": "C2/m", "property": "orbital make-up of the electronic states", "method": {"name": "r²SCAN, with Löwdin's projections of the states", "program": "our DFT code", "known_error": "In our tests on 61 crystals, our DFT code and VASP agreed within 0.05 eV on a centre and 1 point on a share nine times in ten, but another choice of orbitals often changes a share by 10 to 60% of itself, and typically moves a centre by 0.1 eV, or by 0.3 for an early metal's d and 0.7 for a metal's p."}, "notes": ["Our DFT code projects the states on free atoms' orbitals, made orthogonal by Löwdin's method, and our own script averages over energy, so counts and shares are approximate.", "A shell's centre is the mean energy of the middle 80% of its filled states, over all its element's atoms, and its marks are the means around their 10% and 90% points. Its count includes its share of the bonds, so a formally empty shell has one too.", "What a shell has below the lowest energy that is counted, as in the 2s bands of N, O and F, is left out, so its count can be short.", "Energies are from the valence-band top, and states are counted down to −12 eV. A shell may have gaps between its marks, so its centre is a mean and needn't be a level. Weight in a distant band can pull a mark far out, and the centre too.", "The shares of the highest filled and the lowest empty state are means over any states that are degenerate with them. Those within 0.3 eV can differ, since a flatter band nearby can outweigh that state.", "The rest of the states lies in shells that aren't named, such as most elements' outer s, or in no orbital, as between the atoms. Most metals' empty p shells aren't projected on, so their neighbours' counts and shares take in part of that weight.", "The empty d shell of Ca is projected on for the shares, and not for the counts.", "The d shell of Ca is wide enough to take in part of the neighbours' states, so its weight in the filled states can be too high.", "These states are calculated without spin–orbit coupling, which would split Ta 5d.", "The remaining notes are on the crystal's structure and ground state.", "In a wide-gap oxide of Ti, V, Nb, Ta, Mo or W, the gap in r²SCAN is typically 0 to 15% below the measured edge of absorption, by our tests."], "caution": "The crystal's structure or ground state is in some doubt; see the notes after the results.", "structure": {"cell": {"a": 6.709, "b": 9.698, "c": 5.514, "beta": 100.68}, "sites": [["Ca", "4g", 0, 0.3122, 0], ["Ta", "4i", 0.255, 0, 0.3906], ["O", "2c", 0, 0, 0.5], ["O", "4i", 0.4345, 0, 0.707], ["O", "8j", 0.2265, 0.1588, 0.2055]], "relaxed_in": "r²SCAN", "starting_structure": "a calculated one from the Alexandria database"}, "values": {"filled_shells": {"Ta 5d": {"electrons_per_atom": 2.4, "centre_eV": -2.81, "lower_mark_eV": -4.0, "upper_mark_eV": -1.6}, "O 2p": {"electrons_per_atom": 5.0, "centre_eV": -1.6, "lower_mark_eV": -3.3, "upper_mark_eV": -0.3}}, "shares_within_0.3_eV_of_the_valence_band_top_percent": {"O 2p": 96, "Ca 3d": 1, "the rest": 2}, "shares_within_0.3_eV_of_the_conduction_band_bottom_percent": {"Ta 5d": 76, "O 2p": 16, "Ca 3d": 3, "the rest": 5}, "shares_of_the_highest_filled_state_percent": {"O 2p": 98, "the rest": 2}, "shares_of_the_lowest_empty_state_percent": {"Ta 5d": 81, "O 2p": 9, "Ca 3d": 4, "the rest": 5}}, "ground_state": {"method": "r²SCAN", "program": "our DFT code", "energy_above_hull_meV_per_atom": 58, "magnetic_order": "none"}, "notes_on_the_results": {"notes": ["The remaining notes are on the crystal's structure and ground state.", "The crystal lies 58 meV per atom above another structure of this formula, one built by analogy with a form of Ca₂Nb₂O₇, in space group P2_1.", "Another structure of this formula, a measured one (COD 1001177) in space group Fd-3m, lies 42 meV per atom below the crystal."]}, "run_times": {"this_property": ["Our DFT code, r²SCAN single point with density of states, 2 runs (11 atoms, 5×5×5 k-mesh, 10×10×10 k-mesh for the density of states): 12 to 13 s each on 16 vCPUs (AMD EPYC).", "Of these, the runs added for the analysis of the shells (methods run: r²SCAN) used 3.5 vCPU-minutes.", "Of these, the runs added for the analysis of the band edges (methods run: r²SCAN) used 3.2 vCPU-minutes.", "A calculation may also rest on runs that weren't added for it."]}}